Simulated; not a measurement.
{"material": "amorphous Zr₅₇Ba₃₃Ti₁₀ oxide", "nominal_atomic_percent": {"Ba": 12.36, "O": 62.55, "Ti": 3.75, "Zr": 21.35}, "how_its_cells_were_made": "The learned potential PET-MAD-S 1.6 cooled 6 melts of about 100 atoms (starting temperature 3900 to 4400 K) at 86 to 98 K/ps, with its pressure corrected to DFT's, to 45% of their starting temperature, and then to 300 K in a few ps. VASP, in r²SCAN+rVV10 without spin, then relaxed each glass's atoms and volume at 0 K. Springs kept the hot anions from pairing. So fast a quench leaves more disorder than a real glass has, and the composition may really crystallise or unmix.", "cells": 6, "density": {"method": "The volume that VASP's r²SCAN+rVV10 gave after the learned potential's quench.", "known_error": "It was 4% from the measured density (root mean square) in 45 oxide glasses and dense films.", "g_per_cm3": 5.14}, "thermal_conductivity": {"method": "Calculated by the harmonic theory of Allen and Feldman, in r²SCAN+rVV10 without spin, by our plane-wave PAW DFT code. That relaxed each cell's atoms again at its volume, to 0.003 eV/Å, and found its force constants by perturbation theory, at 500 eV and Γ. They were interpolated to 4×4×4 wavevectors, with the long-ranged forces of the Born charges. A mode's diffusivity sums its couplings to the others by the heat flux, and we gave that sum's delta function a Gaussian's standard deviation of 0.94 to 1 meV, which is four spacings of the lower half of the modes. The modes have Bose–Einstein statistics, and the structure is frozen at every temperature. Anharmonicity, the long free paths of sound waves, any electrons' heat and a film's interfaces are left out.", "known_error": "It usually reads low, and it failed its check on films. For about 55 bulk oxide glasses at room temperature, it gave a median 0.8 of the measured value, and 0.65 to 1.1 for eight in ten. About a quarter of those were measured as diffusivities, which we multiplied by our own heat capacities. For 19 oxide and nitride films the median was 0.8 too, but that range was 0.5 to 1.6, and it predicted the changes between one laboratory's films no better than assuming none. In–Zn and In–Ga–Zn oxides read 0.45 to 0.75, and no oxide of Hf or Zr could be checked. Other temperatures are nearly unchecked, and the cold values can be much lower still, as Si₃N₄'s was at 100 K.", "numerical_tests": "In tests on three to fourteen oxide cells each, other k-points, a higher cutoff or HSE06 moved the value at 300 K by under 2%. Twice the atoms moved Al₂O₃'s by 2%, and SiO₂'s by −1 ± 8%. VASP's force constants, with our own sum, agreed within 3% in two cells.", "cautions": ["Some of these results are doubtful; see the notes after them."], "at_300_k_w_per_m_k": 0.67, "its_standard_error_over_the_cells": 0.01, "by_cell_at_300_k_w_per_m_k": {"1": 0.701, "2": 0.701, "3": 0.636, "4": 0.651, "5": 0.665, "6": 0.668}, "thermal_diffusivity_at_300_k_mm2_per_s": 0.32, "by_temperature_w_per_m_k": {"100 K": 0.36, "150 K": 0.481, "200 K": 0.568, "250 K": 0.628, "300 K": 0.67, "400 K": 0.722, "500 K": 0.751, "600 K": 0.768}, "notes_on_the_results": {"cautions": ["In cells 2 and 6, some interpolated modes away from Γ are imaginary, and are left out."]}}, "minimum_thermal_conductivity": {"method": "Cahill and Pohl's formula, for comparison, with the speeds of sound from Voigt's averages of VASP's r²SCAN+rVV10 elastic constants. For those a learned potential proposed how the ions follow a strain.", "known_error": "For about 75 oxides and nitrides, the value at 300 K was a median 1.0 times the measured one, and 0.7 to 1.6 for eight in ten. Such cells' Young's moduli average about a fifth under the measured ones, so the speeds are probably a tenth low.", "longitudinal_and_transverse_speeds_km_per_s": [4.72, 2.44], "at_300_k_w_per_m_k": 0.78, "at_high_temperature_w_per_m_k": 0.85}, "thermodynamics": {"method": "Our harmonic sums over the same r²SCAN+rVV10 modes of our DFT code, at constant volume.", "known_error": "They weren't checked against measurements. They leave out anharmonicity, expansion, the glass transition and the configurational entropy.", "heat_capacity_j_per_g_k": {"100 K": 0.187, "150 K": 0.27, "200 K": 0.332, "250 K": 0.376, "300 K": 0.408, "400 K": 0.448, "500 K": 0.469, "600 K": 0.483}, "vibrational_entropy_at_300_k_j_per_k_and_mole_of_atoms": 22.7, "zero_point_energy_mev_per_atom": 61.2}, "vibrations": {"method": "Our sums over the same harmonic r²SCAN+rVV10 modes and Allen–Feldman diffusivities of our DFT code, with the cells pooled. A participation ratio is 1 where all atoms share a mode's energy equally.", "known_error": "They weren't checked against measurements. In four cells of various glasses, VASP's wavenumbers agreed within about 5 cm⁻¹ (root mean square). So small a cell describes the lowest band poorly, and overstates a localised mode's participation ratio.", "columns": ["per cent of the modes", "their mean diffusivity in mm²/s", "per cent of the conductivity at 300 K", "their mean participation ratio at Γ", "per cent of the infrared intensity at Γ, by the Born charges of every cell"], "by_wavenumber_per_cm": {"0 to 50": [3.1, 0.671, 8.2, 0.12, 0.3], "50 to 100": [10.1, 0.438, 17.4, 0.2, 1.2], "100 to 150": [10.2, 0.374, 14.7, 0.32, 2.5], "150 to 200": [9.3, 0.299, 10.4, 0.38, 3.8], "200 to 250": [9.2, 0.271, 9.0, 0.39, 6.1], "250 to 300": [8.7, 0.278, 8.3, 0.39, 9.8], "300 to 350": [7.4, 0.28, 6.8, 0.38, 11.7], "350 to 400": [7.0, 0.269, 5.7, 0.33, 11.2], "400 to 450": [7.0, 0.254, 5.0, 0.31, 11.2], "450 to 500": [6.0, 0.244, 3.8, 0.27, 11.2], "500 to 550": [5.7, 0.249, 3.4, 0.26, 10.8], "550 to 600": [4.6, 0.26, 2.6, 0.25, 8.1], "600 to 650": [2.8, 0.296, 1.7, 0.24, 4.6], "650 to 700": [2.8, 0.302, 1.5, 0.24, 2.3], "700 to 750": [3.1, 0.219, 1.1, 0.18, 2.8], "750 to 800": [2.1, 0.145, 0.4, 0.11, 1.5], "800 to 850": [0.8, 0.092, 0.1, 0.06, 0.8], "850 to 900": [0.1, 0.023, 0.0, 0.03, 0.1]}}, "dielectric_response": {"method": "Perturbation theory in r²SCAN+rVV10 by our DFT code, on a shifted 2×2×2 mesh, with the ions' part from the harmonic modes at Γ. One soft mode can dominate that part in a cell, so these are medians over every cell.", "known_error": "These weren't themselves checked against measurements. In 356 oxide cells both constants were a median 2% above those of a method in VASP, whose static constant erred by about 25% against measured oxides. That one was 1.6 to 1.8 times too high for five of nine films with much La or Zr, and only 0.4 to 0.6 of the four highest measured constants, those of Nb₂O₅, SrTa₂O₆, LaLuO₃ and a bismuth borate.", "electronic_dielectric_constant": 3.97, "static_dielectric_constant": 18.8, "mean_born_charges_e": {"Ba": 2.8, "O": -2.43, "Ti": 4.17, "Zr": 4.79}}, "run_times": ["r²SCAN+rVV10 relaxation, perturbation theory with a field and Allen–Feldman sums in our DFT code, 6 runs (99 to 101 atoms): 541 to 936 s each on 16 vCPUs (AMD EPYC)."]}